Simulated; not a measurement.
{"formula": "KYCuBr6", "space_group": "C2", "property": "magnetic ground state among collinear orders", "method": {"name": "r²SCAN+U+rVV10 (U = 3 eV on Cu)", "program": "dft", "known_error": "It can choose the wrong order, or give one to a crystal that really has none, and on three antiferromagnets of divalent Cu in our tests, r²SCAN with a U made the strongest coupling 1.3 to 1.9 times the measured one. Its competing phases and elements may have used any of our builds. Put on one zero, their energies agreed within 0.13 meV per atom in nine of ten, but about one magnetic run in fifty ended in another state."}, "notes": ["The moments are spins alone, and a site's is that within a sphere whose radius is about 0.4 of its atom's shortest bond.", "A label such as Br1 counts that element's sites, in the structure's order.", "In our tests on five chlorides and bromides, the gap in r²SCAN with a U was up to 1.5 eV too narrow."], "caution": "Some of these results are doubtful; see the notes after them.", "values": {"magnetic_order": "antiferromagnetic", "kind_of_order_is_decided_in_this_method": true, "net_moment_μB_per_formula_unit": 0.0, "site_moments_μB": {"Cu": [0.51, -0.51], "Br1": [0.09, -0.09], "Br2": [0.08, -0.08]}, "list_of_orders": [{"order": "the ground state's order (spins opposed in half of the Cu–Cu pairs at 6.78 Å and all at 7.03 Å)", "energy_meV_per_magnetic_atom": -0.5}, {"order": "spins opposed in half of the Cu–Cu pairs at 6.78 Å and none at 7.03 Å", "energy_meV_per_magnetic_atom": -0.5}, {"order": "spins opposed in all of the Cu–Cu pairs at 6.78 Å and none at 7.03 Å", "energy_meV_per_magnetic_atom": -0.4}, {"order": "spins opposed in none of the Cu–Cu pairs at 6.78 Å and all at 7.03 Å", "energy_meV_per_magnetic_atom": -0.3}, {"order": "parallel spins", "energy_meV_per_magnetic_atom": 0}]}, "structure": {"cell": {"a": 7.332, "b": 11.415, "c": 7.026, "beta": 95.85}, "sites": [["K", "2a", 0, 0, 0], ["Y", "2b", 0, 0.6611, 0.5], ["Cu", "2b", 0, 0.3122, 0.5], ["Br", "4c", 0.1215, 0.464, 0.7242], ["Br", "4c", 0.1779, 0.1626, 0.69], ["Br", "4c", 0.1928, 0.7975, 0.7643]], "relaxed_in": "r²SCAN+U+rVV10 (U = 3 eV on Cu)", "starting_structure": "a calculated one from the Alexandria database"}, "ground_state": {"method": "r²SCAN+U+rVV10", "program": "dft", "energy_above_hull_meV_per_atom": 56}, "notes_on_the_results": {"notes": ["By their coarse meshes of k-points, the list's energies can be several meV off.", "The lowest orders that were compared lie within 1 meV per magnetic atom of each other, so in this method the crystal would order only below about 10 K, if at all, unless other pairs of spins couple more strongly.", "Spins are opposed in half of the Cu–Cu pairs at 6.78 Å and in all at 7.03 Å. The spins form alternating (1 1 −1) layers, 4.8 Å apart. With its spins parallel, the net moment is 1.00 μB per formula unit, which counts the spin outside the spheres too.", "This is the lowest state found from seven collinear starts. The list's distances and energies, per Cu, are from rougher runs with fewer k-points, on the structure relaxed from parallel spins. With the full k-points, and relaxed only where that promised a gain, this state lies 0.5 meV per Cu below parallel spins. Relaxing this order promised next to no gain, so its structure is the one to which the parallel start relaxed. The list leaves out further states, from −0.3 up.", "The electrons with a U may settle in several states, and this is the lowest that a search found in this cell."]}}